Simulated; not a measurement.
{"formula": "C12H34Cl2N2O2", "space_group": "P-1", "property": "orbital make-up of the electronic states", "method": {"name": "r²SCAN+rVV10, with Löwdin's projections of the states", "program": "our DFT code", "known_error": "In our tests on 61 crystals, our DFT code and VASP agreed within 0.05 eV on a centre and 1 point on a share nine times in ten, but another choice of orbitals often changes a share by 10 to 60% of itself, and typically moves a centre by 0.1 eV, or by 0.3 for an early metal's d and 0.7 for a metal's p."}, "notes": ["Our DFT code projects the states on free atoms' orbitals, made orthogonal by Löwdin's method, and our own script averages over energy, so counts and shares are approximate.", "A shell's centre is the mean energy of the middle 80% of its filled states, over all its element's atoms, and its marks are the means around their 10% and 90% points. Its count includes its share of the bonds, so a formally empty shell has one too.", "What a shell has below the lowest energy that is counted, as in the 2s bands of N, O and F, is left out, so its count can be short.", "Energies are from the valence-band top, and states are counted down to −12 eV. A shell may have gaps between its marks, so its centre is a mean and needn't be a level. Weight in a distant band can pull a mark far out, and the centre too.", "The shares of the highest filled and the lowest empty state are means over any states that are degenerate with them. Those within 0.3 eV can differ, since a flatter band nearby can outweigh that state.", "The remaining notes are on the crystal's structure and ground state.", "In a crystal of molecules, the gap in r²SCAN+rVV10 was typically 35 to 45% narrower than by G₀W₀ in our tests."], "caution": "Some of these results are doubtful; see the notes after them.", "structure": {"cell": {"a": 7.274, "b": 8.013, "c": 8.255, "alpha": 94.21, "beta": 115.19, "gamma": 98.99}, "sites": [["C", "2i", 0.0926, 0.4968, 0.0884], ["C", "2i", 0.1931, 0.3462, 0.075], ["C", "2i", 0.3295, 0.7616, 0.5503], ["C", "2i", 0.3731, 0.3489, 0.2572], ["C", "2i", 0.3697, 0.7118, 0.8489], ["C", "2i", 0.3969, 0.0507, 0.182], ["H", "2i", 0.043, 0.4893, 0.1964], ["H", "2i", 0.0659, 0.1087, 0.3772], ["H", "2i", 0.087, 0.0637, 0.7137], ["H", "2i", 0.0785, 0.2263, 0.0354], ["H", "2i", 0.2086, 0.6166, 0.1285], ["H", "2i", 0.2437, 0.3563, 0.9682], ["H", "2i", 0.2273, 0.8488, 0.546], ["H", "2i", 0.2402, 0.6309, 0.5004], ["H", "2i", 0.257, 0.7922, 0.8324], ["H", "2i", 0.2976, 0.0423, 0.0378], ["H", "2i", 0.2994, 0.0179, 0.25], ["H", "2i", 0.2922, 0.5784, 0.7938], ["H", "2i", 0.3177, 0.312, 0.356], ["H", "2i", 0.414, 0.7971, 0.4719], ["H", "2i", 0.4733, 0.4763, 0.308], ["H", "2i", 0.4802, 0.7238, 0.9909], ["H", "2i", 0.5081, 0.9675, 0.2063], ["O", "2i", 0.0164, 0.9634, 0.7411], ["N", "2i", 0.4843, 0.7696, 0.7426], ["Cl", "2i", 0.2581, 0.2616, 0.6415]], "relaxed_in": "r²SCAN+rVV10", "starting_structure": "a measured one from the Crystallography Open Database"}, "values": {"filled_shells": {"C 2p": {"electrons_per_atom": 3.1, "centre_eV": -4.4, "lower_mark_eV": -7.6, "upper_mark_eV": -2.1}, "H 1s": {"electrons_per_atom": 0.6, "centre_eV": -4.73, "lower_mark_eV": -8.8, "upper_mark_eV": -2.2}, "O 2p": {"electrons_per_atom": 5.0, "centre_eV": -2.84, "lower_mark_eV": -6.4, "upper_mark_eV": -0.5}, "N 2p": {"electrons_per_atom": 2.5, "centre_eV": -5.66, "lower_mark_eV": -8.6, "upper_mark_eV": -3.2}, "Cl 3p": {"electrons_per_atom": 5.7, "centre_eV": -0.16, "lower_mark_eV": -1.0, "upper_mark_eV": 0.0}}, "shares_within_0.3_eV_of_the_valence_band_top_percent": {"Cl 3p": 87, "O 2p": 6, "C 2p": 4, "H 1s": 1, "the rest": 1}, "shares_within_0.3_eV_of_the_conduction_band_bottom_percent": {"H 1s": 38, "C 2p": 16, "O 2p": 1, "the rest": 45}, "shares_of_the_highest_filled_state_percent": {"Cl 3p": 86, "C 2p": 7, "O 2p": 4, "H 1s": 3, "the rest": 1}, "shares_of_the_lowest_empty_state_percent": {"H 1s": 45, "C 2p": 8, "O 2p": 1, "the rest": 46}}, "ground_state": {"method": "r²SCAN+rVV10", "program": "our DFT code", "energy_above_hull_meV_per_atom": 93, "magnetic_order": "none"}, "notes_on_the_results": {"notes": ["The rest of the states lies in shells that aren't named, such as most elements' outer s, or in no orbital, as between the atoms. At the conduction-band bottom it is so large that the named shells are a poor description."]}, "run_times": {"this_property": ["Our DFT code, r²SCAN+rVV10 single point with density of states (52 atoms, 4×4×4 k-mesh, 504-point k-mesh for the density of states): 61 s on 16 vCPUs (AMD EPYC)."]}}